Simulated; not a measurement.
{"series": "Responses to fields and strains: GaN with n Y on cation sites, in a cell of 48 formula units, stress-free", "what_changes": "the number n", "about": "These values are gathered from the members' own records, and the series may have further members that aren't given here. A pair of members is compared in the methods that have both. The methods disagree on it if two put it in opposite orders, each by more than any stated margin, and it's otherwise too close to tell if one is within that margin. Signs are counted likewise. A percentage is null where the mean size is within the margin. Agreement between methods doesn't show that they're right.", "quantities": [{"quantity": "the wurtzite phase's static permittivity along c", "methods_and_checks": ["DFT, for one domain at 0 K, from structures that the learned potential PET-MAD proposed. Each functional has its own relaxations. Against measurements, the static permittivity of stress-free cells in r²SCAN+rVV10 had errors of +0 to +1% (2 values) in GaN."], "members": [{"member": "n = 0 (Ga48N48)", "r²SCAN+rVV10": 10.54, "r²SCAN": 10.63, "PBEsol": 11.19, "LDA": 10.7, "HSE06": 10.28}, {"member": "n = 2 (Ga46Y2N48)", "r²SCAN+rVV10": 10.96, "r²SCAN": 11.05, "PBEsol": 11.62, "LDA": 11.14, "HSE06": 10.69}, {"member": "n = 4 (Ga44Y4N48)", "r²SCAN+rVV10": 11.57, "r²SCAN": 11.67, "PBEsol": 12.26, "LDA": 11.78, "HSE06": 11.28}, {"member": "n = 8 (Ga40Y8N48)", "r²SCAN+rVV10": 12.55, "r²SCAN": 12.65, "PBEsol": 13.28, "LDA": 12.81, "HSE06": 12.24}, {"member": "n = 12 (Ga36Y12N48)", "r²SCAN+rVV10": 13.75, "r²SCAN": 13.86, "PBEsol": 14.54, "LDA": 14.09, "HSE06": 13.42}, {"member": "n = 16 (Ga32Y16N48)", "r²SCAN+rVV10": 15.05, "r²SCAN": 15.17, "PBEsol": 15.86, "LDA": 15.36, "HSE06": 14.65}, {"member": "n = 20 (Ga28Y20N48)", "r²SCAN+rVV10": 15.26, "r²SCAN": 15.32, "PBEsol": 16.04, "LDA": 15.6, "HSE06": 14.81}, {"member": "n = 24 (Ga24Y24N48)", "r²SCAN+rVV10": 17.82, "r²SCAN": 17.89, "PBEsol": 18.66, "LDA": 18.2, "HSE06": 17.44}], "agreement": {"margin": 0.05, "all methods": {"on_each_member's_sign": {"agree": 8, "disagree": 0}, "on_each_pair's_order": {"agree": 28, "disagree": 0}}, "r²SCAN against r²SCAN+rVV10": {"on_each_member's_sign": {"agree": 8, "disagree": 0}, "on_each_pair's_order": {"agree": 28, "disagree": 0}, "mean_difference": 0.0925, "mean_absolute_difference_as_percent_of_the_mean_size": 0.7, "mean_absolute_difference_in_changes_between_members_as_percent_of_their_mean_size": 0.8}, "PBEsol against r²SCAN+rVV10": {"on_each_member's_sign": {"agree": 8, "disagree": 0}, "on_each_pair's_order": {"agree": 28, "disagree": 0}, "mean_difference": 0.744, "mean_absolute_difference_as_percent_of_the_mean_size": 5.5, "mean_absolute_difference_in_changes_between_members_as_percent_of_their_mean_size": 2.9}, "LDA against r²SCAN+rVV10": {"on_each_member's_sign": {"agree": 8, "disagree": 0}, "on_each_pair's_order": {"agree": 28, "disagree": 0}, "mean_difference": 0.272, "mean_absolute_difference_as_percent_of_the_mean_size": 2.0, "mean_absolute_difference_in_changes_between_members_as_percent_of_their_mean_size": 3.3}, "HSE06 against r²SCAN+rVV10": {"on_each_member's_sign": {"agree": 8, "disagree": 0}, "on_each_pair's_order": {"agree": 28, "disagree": 0}, "mean_difference": -0.336, "mean_absolute_difference_as_percent_of_the_mean_size": 2.5, "mean_absolute_difference_in_changes_between_members_as_percent_of_their_mean_size": 2.7}}}, {"quantity": "the wurtzite phase's e33, in C/m²", "methods_and_checks": ["DFT, for one domain at 0 K, from structures that the learned potential PET-MAD proposed. Each functional has its own relaxations. This quantity wasn't checked against measurements in GaN."], "members": [{"member": "n = 0 (Ga48N48)", "r²SCAN+rVV10": 0.79, "r²SCAN": 0.73, "PBEsol": 0.75, "LDA": 0.81, "HSE06": 0.77}, {"member": "n = 2 (Ga46Y2N48)", "r²SCAN+rVV10": 0.92, "r²SCAN": 0.85, "PBEsol": 0.88, "LDA": 0.94, "HSE06": 0.9}, {"member": "n = 4 (Ga44Y4N48)", "r²SCAN+rVV10": 1.13, "r²SCAN": 1.06, "PBEsol": 1.1, "LDA": 1.18, "HSE06": 1.11}, {"member": "n = 8 (Ga40Y8N48)", "r²SCAN+rVV10": 1.36, "r²SCAN": 1.29, "PBEsol": 1.35, "LDA": 1.43, "HSE06": 1.34}, {"member": "n = 12 (Ga36Y12N48)", "r²SCAN+rVV10": 1.66, "r²SCAN": 1.59, "PBEsol": 1.68, "LDA": 1.76, "HSE06": 1.63}, {"member": "n = 16 (Ga32Y16N48)", "r²SCAN+rVV10": 1.88, "r²SCAN": 1.81, "PBEsol": 1.91, "LDA": 1.99, "HSE06": 1.85}, {"member": "n = 20 (Ga28Y20N48)", "r²SCAN+rVV10": 2.07, "r²SCAN": 1.98, "PBEsol": 2.07, "LDA": 2.14, "HSE06": 2.03}, {"member": "n = 24 (Ga24Y24N48)", "r²SCAN+rVV10": 2.56, "r²SCAN": 2.48, "PBEsol": 2.6, "LDA": 2.69, "HSE06": 2.53}], "agreement": {"margin": 0.015, "all methods": {"on_each_member's_sign": {"agree": 8, "disagree": 0}, "on_each_pair's_order": {"agree": 28, "disagree": 0}}, "r²SCAN against r²SCAN+rVV10": {"on_each_member's_sign": {"agree": 8, "disagree": 0}, "on_each_pair's_order": {"agree": 28, "disagree": 0}, "mean_difference": -0.0725, "mean_absolute_difference_as_percent_of_the_mean_size": 4.7, "mean_absolute_difference_in_changes_between_members_as_percent_of_their_mean_size": 1.3}, "PBEsol against r²SCAN+rVV10": {"on_each_member's_sign": {"agree": 8, "disagree": 0}, "on_each_pair's_order": {"agree": 28, "disagree": 0}, "mean_difference": -0.00375, "mean_absolute_difference_as_percent_of_the_mean_size": 1.7, "mean_absolute_difference_in_changes_between_members_as_percent_of_their_mean_size": 5.2}, "LDA against r²SCAN+rVV10": {"on_each_member's_sign": {"agree": 8, "disagree": 0}, "on_each_pair's_order": {"agree": 28, "disagree": 0}, "mean_difference": 0.0713, "mean_absolute_difference_as_percent_of_the_mean_size": 4.6, "mean_absolute_difference_in_changes_between_members_as_percent_of_their_mean_size": 6.6}, "HSE06 against r²SCAN+rVV10": {"on_each_member's_sign": {"agree": 8, "disagree": 0}, "on_each_pair's_order": {"agree": 28, "disagree": 0}, "mean_difference": -0.0262, "mean_absolute_difference_as_percent_of_the_mean_size": 1.7, "mean_absolute_difference_in_changes_between_members_as_percent_of_their_mean_size": 1.1}}}, {"quantity": "the wurtzite phase's d33 with its plane clamped, in pm/V", "methods_and_checks": ["DFT, for one domain at 0 K, from structures that the learned potential PET-MAD proposed. Each functional has its own relaxations. This quantity wasn't checked against measurements in GaN."], "members": [{"member": "n = 0 (Ga48N48)", "r²SCAN+rVV10": 1.96, "r²SCAN": 1.82, "PBEsol": 1.96, "LDA": 1.98, "HSE06": 1.92}, {"member": "n = 2 (Ga46Y2N48)", "r²SCAN+rVV10": 2.5, "r²SCAN": 2.35, "PBEsol": 2.53, "LDA": 2.54, "HSE06": 2.46}, {"member": "n = 4 (Ga44Y4N48)", "r²SCAN+rVV10": 3.39, "r²SCAN": 3.22, "PBEsol": 3.52, "LDA": 3.52, "HSE06": 3.33}, {"member": "n = 8 (Ga40Y8N48)", "r²SCAN+rVV10": 4.8, "r²SCAN": 4.6, "PBEsol": 5.05, "LDA": 5.02, "HSE06": 4.73}, {"member": "n = 12 (Ga36Y12N48)", "r²SCAN+rVV10": 6.67, "r²SCAN": 6.43, "PBEsol": 7.21, "LDA": 7.14, "HSE06": 6.57}, {"member": "n = 16 (Ga32Y16N48)", "r²SCAN+rVV10": 8.72, "r²SCAN": 8.46, "PBEsol": 9.47, "LDA": 9.27, "HSE06": 8.62}, {"member": "n = 20 (Ga28Y20N48)", "r²SCAN+rVV10": 11.2, "r²SCAN": 10.78, "PBEsol": 11.87, "LDA": 11.65, "HSE06": 10.98}, {"member": "n = 24 (Ga24Y24N48)", "r²SCAN+rVV10": 15.62, "r²SCAN": 15.33, "PBEsol": 16.92, "LDA": 16.43, "HSE06": 15.67}], "agreement": {"margin": 0.05, "all methods": {"on_each_member's_sign": {"agree": 8, "disagree": 0}, "on_each_pair's_order": {"agree": 28, "disagree": 0}}, "r²SCAN against r²SCAN+rVV10": {"on_each_member's_sign": {"agree": 8, "disagree": 0}, "on_each_pair's_order": {"agree": 28, "disagree": 0}, "mean_difference": -0.234, "mean_absolute_difference_as_percent_of_the_mean_size": 3.4, "mean_absolute_difference_in_changes_between_members_as_percent_of_their_mean_size": 1.9}, "PBEsol against r²SCAN+rVV10": {"on_each_member's_sign": {"agree": 8, "disagree": 0}, "on_each_pair's_order": {"agree": 28, "disagree": 0}, "mean_difference": 0.459, "mean_absolute_difference_as_percent_of_the_mean_size": 6.7, "mean_absolute_difference_in_changes_between_members_as_percent_of_their_mean_size": 9.3}, "LDA against r²SCAN+rVV10": {"on_each_member's_sign": {"agree": 8, "disagree": 0}, "on_each_pair's_order": {"agree": 28, "disagree": 0}, "mean_difference": 0.336, "mean_absolute_difference_as_percent_of_the_mean_size": 4.9, "mean_absolute_difference_in_changes_between_members_as_percent_of_their_mean_size": 5.9}, "HSE06 against r²SCAN+rVV10": {"on_each_member's_sign": {"agree": 8, "disagree": 0}, "on_each_pair's_order": {"agree": 28, "disagree": 0}, "mean_difference": -0.0725, "mean_absolute_difference_as_percent_of_the_mean_size": 1.2, "mean_absolute_difference_in_changes_between_members_as_percent_of_their_mean_size": 1.5}}}, {"quantity": "the wurtzite phase's thickness coupling kt², in %", "methods_and_checks": ["DFT, for one domain at 0 K, from structures that the learned potential PET-MAD proposed. Each functional has its own relaxations. This quantity wasn't checked against measurements in GaN."], "members": [{"member": "n = 0 (Ga48N48)", "r²SCAN+rVV10": 1.6, "r²SCAN": 1.4, "PBEsol": 1.5, "LDA": 1.7, "HSE06": 1.6}, {"member": "n = 2 (Ga46Y2N48)", "r²SCAN+rVV10": 2.3, "r²SCAN": 2.0, "PBEsol": 2.1, "LDA": 2.4, "HSE06": 2.3}, {"member": "n = 4 (Ga44Y4N48)", "r²SCAN+rVV10": 3.6, "r²SCAN": 3.2, "PBEsol": 3.5, "LDA": 3.8, "HSE06": 3.6}, {"member": "n = 8 (Ga40Y8N48)", "r²SCAN+rVV10": 5.5, "r²SCAN": 5.0, "PBEsol": 5.5, "LDA": 5.9, "HSE06": 5.5}, {"member": "n = 12 (Ga36Y12N48)", "r²SCAN+rVV10": 8.3, "r²SCAN": 7.7, "PBEsol": 8.6, "LDA": 9.2, "HSE06": 8.3}, {"member": "n = 16 (Ga32Y16N48)", "r²SCAN+rVV10": 11.0, "r²SCAN": 10.2, "PBEsol": 11.4, "LDA": 11.9, "HSE06": 11.0}, {"member": "n = 20 (Ga28Y20N48)", "r²SCAN+rVV10": 14.6, "r²SCAN": 13.6, "PBEsol": 14.7, "LDA": 15.3, "HSE06": 14.5}, {"member": "n = 24 (Ga24Y24N48)", "r²SCAN+rVV10": 20.2, "r²SCAN": 19.4, "PBEsol": 21.0, "LDA": 21.5, "HSE06": 20.4}], "agreement": {"margin": 0.15, "all methods": {"on_each_member's_sign": {"agree": 8, "disagree": 0}, "on_each_pair's_order": {"agree": 28, "disagree": 0}}, "r²SCAN against r²SCAN+rVV10": {"on_each_member's_sign": {"agree": 8, "disagree": 0}, "on_each_pair's_order": {"agree": 28, "disagree": 0}, "mean_difference": -0.575, "mean_absolute_difference_as_percent_of_the_mean_size": 6.9, "mean_absolute_difference_in_changes_between_members_as_percent_of_their_mean_size": 4.3}, "PBEsol against r²SCAN+rVV10": {"on_each_member's_sign": {"agree": 8, "disagree": 0}, "on_each_pair's_order": {"agree": 28, "disagree": 0}, "mean_difference": 0.15, "mean_absolute_difference_as_percent_of_the_mean_size": 3.0, "mean_absolute_difference_in_changes_between_members_as_percent_of_their_mean_size": 5.0}, "LDA against r²SCAN+rVV10": {"on_each_member's_sign": {"agree": 8, "disagree": 0}, "on_each_pair's_order": {"agree": 28, "disagree": 0}, "mean_difference": 0.575, "mean_absolute_difference_as_percent_of_the_mean_size": 6.9, "mean_absolute_difference_in_changes_between_members_as_percent_of_their_mean_size": 6.8}, "HSE06 against r²SCAN+rVV10": {"on_each_member's_sign": {"agree": 8, "disagree": 0}, "on_each_pair's_order": {"agree": 28, "disagree": 0}, "mean_difference": 0.0125, "mean_absolute_difference_as_percent_of_the_mean_size": 0.4, "mean_absolute_difference_in_changes_between_members_as_percent_of_their_mean_size": 1.0}}}, {"quantity": "the wurtzite phase's C33, in GPa", "methods_and_checks": ["DFT, for one domain at 0 K, from structures that the learned potential PET-MAD proposed. Each functional has its own relaxations. Against measurements, the stiffness of stress-free cells in r²SCAN+rVV10 had errors of −2 to +5% (5 values) in GaN."], "members": [{"member": "n = 0 (Ga48N48)", "r²SCAN+rVV10": 404.0, "r²SCAN": 399.0, "PBEsol": 382.0, "LDA": 409.0, "HSE06": 401.0}, {"member": "n = 2 (Ga46Y2N48)", "r²SCAN+rVV10": 368.0, "r²SCAN": 364.0, "PBEsol": 347.0, "LDA": 371.0, "HSE06": 366.0}, {"member": "n = 4 (Ga44Y4N48)", "r²SCAN+rVV10": 333.0, "r²SCAN": 329.0, "PBEsol": 313.0, "LDA": 334.0, "HSE06": 332.0}, {"member": "n = 8 (Ga40Y8N48)", "r²SCAN+rVV10": 283.0, "r²SCAN": 281.0, "PBEsol": 267.0, "LDA": 284.0, "HSE06": 284.0}, {"member": "n = 12 (Ga36Y12N48)", "r²SCAN+rVV10": 248.0, "r²SCAN": 247.0, "PBEsol": 233.0, "LDA": 247.0, "HSE06": 248.0}, {"member": "n = 16 (Ga32Y16N48)", "r²SCAN+rVV10": 216.0, "r²SCAN": 214.0, "PBEsol": 202.0, "LDA": 214.0, "HSE06": 215.0}, {"member": "n = 20 (Ga28Y20N48)", "r²SCAN+rVV10": 185.0, "r²SCAN": 184.0, "PBEsol": 174.0, "LDA": 184.0, "HSE06": 184.0}, {"member": "n = 24 (Ga24Y24N48)", "r²SCAN+rVV10": 164.0, "r²SCAN": 162.0, "PBEsol": 154.0, "LDA": 164.0, "HSE06": 161.0}], "agreement": {"margin": 1.5, "all methods": {"on_each_member's_sign": {"agree": 8, "disagree": 0}, "on_each_pair's_order": {"agree": 28, "disagree": 0}}, "r²SCAN against r²SCAN+rVV10": {"on_each_member's_sign": {"agree": 8, "disagree": 0}, "on_each_pair's_order": {"agree": 28, "disagree": 0}, "mean_difference": -2.62, "mean_absolute_difference_as_percent_of_the_mean_size": 1.0, "mean_absolute_difference_in_changes_between_members_as_percent_of_their_mean_size": 1.6}, "PBEsol against r²SCAN+rVV10": {"on_each_member's_sign": {"agree": 8, "disagree": 0}, "on_each_pair's_order": {"agree": 28, "disagree": 0}, "mean_difference": -16.1, "mean_absolute_difference_as_percent_of_the_mean_size": 5.9, "mean_absolute_difference_in_changes_between_members_as_percent_of_their_mean_size": 5.1}, "LDA against r²SCAN+rVV10": {"on_each_member's_sign": {"agree": 8, "disagree": 0}, "on_each_pair's_order": {"agree": 28, "disagree": 0}, "mean_difference": 0.75, "mean_absolute_difference_as_percent_of_the_mean_size": 0.6, "mean_absolute_difference_in_changes_between_members_as_percent_of_their_mean_size": 2.5}, "HSE06 against r²SCAN+rVV10": {"on_each_member's_sign": {"agree": 8, "disagree": 0}, "on_each_pair's_order": {"agree": 28, "disagree": 0}, "mean_difference": -1.25, "mean_absolute_difference_as_percent_of_the_mean_size": 0.5, "mean_absolute_difference_in_changes_between_members_as_percent_of_their_mean_size": 1.5}}}]}